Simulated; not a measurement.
{"formula": "Co2ZnGe", "space_group": "P4/mmm", "property": "magnetic ordering temperature, exchange couplings and magnons", "method": {"name": "r²SCAN linear response, with a classical Monte Carlo", "program": "The DFT code and UppASD 6.0.2"}, "notes": ["The spins are turned slightly, with all the electrons free to relax, and the energy is mapped on E = −Σ J e·e over pairs of unit vectors, so a positive J favours parallel spins.", "The model leaves out anisotropy, which can hold a collinear order against a small gain.", "The Curie–Weiss temperature is much rougher than an ordering temperature, and can have the wrong sign where couplings compete.", "A coupling's neighbours are the number of such pairs that an atom of its first site has, on average.", "The remaining notes are on the crystal's structure and ground state.", "r²SCAN puts the magnetic metals Cr, Fe and Co too low in energy beside many of their compounds, so one that has been made can seem unstable, most of all where that element is among its competing phases.", "r²SCAN can give a metal moments that are too large, or that the real one lacks, and can choose the wrong order."], "caution": "Some of these results are doubtful; see the notes after them.", "structure": {"cell": {"a": 2.838, "c": 5.777}, "sites": [["Co", "2g", 0, 0, 0.2658], ["Zn", "1c", 0.5, 0.5, 0], ["Ge", "1d", 0.5, 0.5, 0.5]], "relaxed_in": "r²SCAN", "starting_structure": "a calculated one from the Open Quantum Materials Database"}, "values": {"neel_temperature_K": null, "mean_field_temperature_K": null, "curie_weiss_temperature_K": -3.2, "model_keeps_the_order": false, "magnon_bandwidth_meV": null, "mean_spins_with_what_they_induce_μB": {"Co": 0.61}, "chief_couplings": [{"pair": "Co–Co", "distance_Å": 2.71, "neighbours": 1, "spins": "parallel", "J_meV": -2.1}, {"pair": "Co–Co", "distance_Å": 2.84, "neighbours": 2, "spins": "opposed", "J_meV": 11.6}, {"pair": "Co–Co", "distance_Å": 2.84, "neighbours": 2, "spins": "parallel", "J_meV": -1.2}, {"pair": "Co–Co", "distance_Å": 3.07, "neighbours": 1, "spins": "parallel", "J_meV": 1.2}, {"pair": "Co–Co", "distance_Å": 3.92, "neighbours": 2, "spins": "opposed", "J_meV": -12.0}, {"pair": "Co–Co", "distance_Å": 3.92, "neighbours": 2, "spins": "parallel", "J_meV": -2.9}, {"pair": "Co–Co", "distance_Å": 4.01, "neighbours": 4, "spins": "opposed", "J_meV": -7.8}, {"pair": "Co–Co", "distance_Å": 4.18, "neighbours": 4, "spins": "half opposed", "J_meV": -4.6}, {"pair": "Co–Co", "distance_Å": 5.68, "neighbours": 4, "spins": "parallel", "J_meV": 6.3}, {"pair": "Co–Co", "distance_Å": 5.78, "neighbours": 2, "spins": "parallel", "J_meV": 5.7}, {"pair": "Co–Co", "distance_Å": 8.47, "neighbours": 1, "spins": "parallel", "J_meV": 2.0}, {"pair": "Co–Co", "distance_Å": 8.47, "neighbours": 4, "spins": "parallel", "J_meV": 0.4}]}, "ground_state": {"method": "r²SCAN", "program": "dft", "energy_above_hull_meV_per_atom": 88, "magnetic_order": "antiferromagnetic"}, "notes_on_the_results": {"notes": ["In this calculation it is a metal.", "All of one atom's couplings add up to: Co +44.7 meV. In such a sum each counts as positive where it favours this order. The model fades them out between 12 and 24 Å, and each sum is of the faded ones, though the chief couplings are given whole. Couplings that aren't listed change these sums markedly. Pairs that the crystal's symmetry relates have different couplings in this order, which no Heisenberg model on a rigid lattice would give. One cause may be that the order strains the cell, so that the pairs' lengths differ from those listed by up to 0.08 Å. The couplings are therefore averaged, and then add up to: Co +62.7 meV. In the model, parallel spins lie 32 meV per spin above this order, with the structure held.", "Cooled in UppASD, the model ends in another collinear order, 6.5 meV per spin below this order. That gain is 17.1% of the cooled state's energy. In that state the Co–Co pairs at 3.92 Å that are opposed in this order have a mean cosine of +1.00, and the Co–Co pairs at 3.92 Å that are parallel in this order have a mean cosine of −1.00. That is for the averaged couplings. With those that were calculated, a small turn lowers this order's energy markedly, so a canted state or another order may lie lower.", "In a classical Monte Carlo (UppASD) the cooled state orders at 201 K, against 293 K in mean field. Since that state isn't the collinear order that was calculated, neither of its temperatures is given as a value. Couplings from small turns may not hold so far from the calculated order, so they suggest only that turning some spins would lower it. Moments this small change their size as they turn, which the model leaves out, so the temperatures may be wrong by a factor of two or more.", "The response is on a k-mesh of 864 points, with a smearing of 0.1 eV.", "A metal's distant couplings converge slowly. In our test on 142 metals of up to 16 atoms, by the force theorem, a k-mesh 1.5 times as fine, with the couplings faded out by 36 Å, changed the mean-field temperature by a median 1%. It changed those stiffnesses and magnon speeds that we would give as values by a median 3%, and one in ten by over 14%, and it reversed the order's stability against small turns in 9 of the metals.", "The remaining notes are on the crystal's structure and ground state.", "Another structure of this formula, one from the Materials Project in space group Fm-3m, lies 38 meV per atom below the crystal.", "In its magnetic order, a distortion strains the crystal by up to 1.5%, which is averaged out in the structure that is given."]}, "run_times": {"this_property": ["r²SCAN single point (8 atoms, 160 k-points, spin-polarised, light settings): 12 s on 4 vCPUs (Intel Xeon).", "r²SCAN single point with exchange couplings (8 atoms, 864 k-points, spin-polarised): 18 min on 8 vCPUs (Intel Xeon).", "UppASD, classical Heisenberg Monte Carlo temperature scan with the model's ground state (4 spins and 5,028 couplings per cell, supercells of some thousands of spins): 17 min on 4 vCPUs (AMD EPYC).", "Together these used 3.5 vCPU-hours."]}}